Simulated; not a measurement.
{"formula": "K2HgSnSe4", "space_group": "I-42m", "property": "relaxed structure and formation energy", "method": {"name": "r²SCAN+rVV10", "program": "dft"}, "notes": ["The values with spin–orbit coupling rest on a further run, with no atom moved. All the others leave it out.", "The hull is built from a list of measured and predicted phases of these elements, in the same method. Most of those were relaxed by a learned potential and then loosely by DFT, which in a few left the potential's cell as it was.", "Our list of phases has no other structure of this formula, so none was compared.", "The gap in r²SCAN+rVV10 is typically 20 to 30% too narrow, by our tests."], "values": {"formation_energy_eV_per_atom": -0.879, "energy_above_hull_meV_per_atom": 0, "cohesive_energy_eV_per_atom": 2.99, "band_gap_eV": 1.93, "gap_is_direct": false, "least_direct_gap_eV": 1.99, "density_g_per_cm3": 5.28, "volume_Å3_per_atom": 28.03, "magnetic_order": "none", "formation_energy_with_spin_orbit_eV_per_atom": -0.879, "band_gap_with_spin_orbit_eV": 1.85, "least_direct_gap_with_spin_orbit_eV": 1.88, "dimensions_of_bonding": 3, "is_polar": false, "nearest_neighbours_Å": {"Sn–Se": 2.55, "Hg–Se": 2.72, "K–Se": 3.37}, "neighbours": {"K": "8 Se (4 at 3.37 and 4 at 3.50 Å) and 2 K at 3.50 Å", "Hg": "4 Se at 2.72 Å [HgSe₄ tetrahedron, angles 93 to 118°]", "Sn": "4 Se at 2.55 Å [SnSe₄ tetrahedron, angles 101 to 114°]", "Se": "1 Sn at 2.55 Å, 1 Hg at 2.72 Å (Sn–Se–Hg 83°) and 4 K (2 at 3.37 and 2 at 3.50 Å)"}, "shortest_distances_of_other_pairs_Å": {"Hg–Sn": 3.5}, "lowest_mixture_of_other_formulas": [{"formula": "K2SnSe3", "space_group": "Cmce", "share_of_atoms": 0.75, "formation_energy_eV_per_atom": -1.053, "structure_is_by_analogy": true}, {"formula": "HgSe", "space_group": "P3_221", "share_of_atoms": 0.25, "formation_energy_eV_per_atom": -0.254, "structure_is_from": "the Materials Project"}], "energy_above_that_mixture_meV_per_atom": -26}, "measured": ["Measured at an unlisted temperature: a = 8.068 Å and c = 6.950 Å (Brandmayer et al., Chemistry - A European Journal 10, 5147, 2004; COD 1535475). The relaxed volume is 0.9% smaller. In the measured cell, the relaxed fractional coordinates put every atom within 0.05 Å of its measured place.", "Measured on K2HgSnSe4 (tetragonal): band gap 2.01 eV.", "Measured on K2HgSnSe4 (tetragonal): density 5.237 g/cm³ (calculated from X-ray cell).", "Measured on K2HgSnSe4 (tetragonal): density 5.256 g/cm³ (calculated from X-ray cell).", "Measured on K2HgSnSe4 (tetragonal): density 5.237 g/cm³ (203 K, X-ray density).", "Measured: volume 28.27 Å³/atom (diffraction)."], "structure": {"cell": {"a": 8.007, "c": 6.995}, "sites": [["K", "4c", 0, 0.5, 0], ["Hg", "2a", 0, 0, 0], ["Sn", "2b", 0, 0, 0.5], ["Se", "8i", 0.1743, 0.1743, 0.2685]], "relaxed_in": "r²SCAN+rVV10", "before_relaxation": {"source": "a calculated one from the Alexandria database", "space_group": "C2", "cell": {"a": 10.16, "b": 9.383, "c": 7.597, "beta": 131.64}, "sites": [["K", "2a", 0, 0, 0], ["K", "2b", 0, 0.7852, 0.5], ["Hg", "2a", 0, 0.5598, 0], ["Sn", "2b", 0, 0.3235, 0.5], ["Se", "4c", 0.1807, 0.4771, 0.4446], ["Se", "4c", 0.2202, 0.2001, 0.9021]]}}, "notes_on_the_results": {"notes": ["DFT reaches this structure both by itself and after a learned potential has taken the relaxation's first steps. No distortion of lower symmetry was looked for, except any that an order of spins or orbitals brings, so the crystal may be unstable against one.", "The crystal's relaxation began in space group C2 with 8 atoms in the primitive cell, and ended within 0.03 Å of the higher symmetry of space group I-42m.", "Through its 4 Se, Hg shares edges with 2 Sn. Through its 4 Se, Sn shares edges with 2 Hg. That count leaves out K.", "The formation energy is relative to bcc K, solid Hg, grey Sn and trigonal Se.", "The HgSe in the mixture lies 24 meV per atom below its usual form, which is in space group F-43m (COD 9000047).", "The relaxed crystal is itself among the listed phases, one from the Materials Project, and the Materials Project or the COD lists a sample in its space group.", "No moments survive from a start with parallel spins.", "The band gap is indirect, from a point near k = (0.2, 0.17, 0.02) to a point near k = (0.03, 0, 0.52). The least direct gap lies at Γ. Here k is in the reciprocal axes of the conventional cell."], "on_the_method": {"known_error": "On compounds with a large volume per atom in our tests, it missed measured formation enthalpies by 0.06 eV per atom and volumes by 1.7% on average. Its competing phases and elements may have used any of our builds. Put on one zero, their energies agreed within 0.13 meV per atom in nine of ten, but about one magnetic run in fifty ended in another state."}}, "run_times": {"relaxation_and_ground_state": ["The learned potential PET-MAD, first guess at the structure, which DFT may not use (8 atoms): 17 s on 4 vCPUs (Intel Xeon).", "r²SCAN+rVV10 single point, 3 runs (8 atoms): from 5 s (3×3×3 k-mesh) to 19 s (36 k-points, spin-polarised) on 4 vCPUs (Intel Xeon), summing to 43 s.", "r²SCAN+rVV10 relaxation, 4 runs (8 atoms): from 6 s (3×3×3 k-mesh, 2 steps) to 51 s (36 k-points, 13 steps) on 4 vCPUs (Intel Xeon), summing to 98 s.", "r²SCAN+rVV10 relaxation (8 atoms, 192 k-points, 4 steps): 24 s on 16 vCPUs (Intel Xeon).", "r²SCAN+rVV10 single point with band energies (8 atoms, 45 k-points, bands at 99 k-points): 14 s on 16 vCPUs (Intel Xeon).", "r²SCAN+rVV10 single point with band energies, 2 runs (8 atoms, 45 k-points): 9 s (bands at 15 k-points) and 14 s (bands at 44 k-points) on 4 vCPUs (Intel Xeon).", "r²SCAN+rVV10+SOC single point with band energies (8 atoms, 3×3×3 k-mesh, bands at 11 k-points): 10 s on 16 vCPUs (Intel Xeon).", "Together these used 25 vCPU-minutes."]}}